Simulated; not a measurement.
{"title": "Dissociative adsorption, on bare TiN(100): TaCl₅ dissociates at its bond to Cl", "sort": "dissociative adsorption", "process": "Steps of this sort occur in chemical vapour and atomic layer deposition. These molecules and this surface are one of many combinations that were calculated for comparison, and need not be a working process.", "equation": "TaCl₅ → TaCl₄* + Cl*", "notation": "A star marks what is bound to the surface.", "surface": "bare TiN(100)", "molecules": ["TaCl₅, tantalum pentachloride"], "series": [{"series": "on several surfaces: TaCl₅ dissociates at its bond to Cl", "what_changes": "the surface", "here": "bare TiN(100)"}, {"series": "on bare TiN(100): MCl₅ dissociates at its bond to Cl", "what_changes": "the central atom M", "here": "Ta"}, {"series": "on bare TiN(100): TaL₅ dissociates at its bond to L", "what_changes": "the ligand L", "here": "Cl"}], "method": {"slab": "The slab was cut from the bulk crystal, with 4 atomic layers. The lowest 2 are held at the bulk's places. The cell has r²SCAN+rVV10's own lattice constants. For this record DFT relaxed all but the 52 held atoms of the slab's 104 (Ti₅₂N₅₂), in a periodic cell of 10.77 by 10.77 Å at 90° (1.16 nm²) that is 25 Å high.", "dft": "Plane-wave PAW DFT in our DFT code, with a cutoff of 510 eV (around which the plane waves fade out), a 3×3 mesh of k-points centred on Γ, Gaussian smearing of 0.2 eV and a dipole correction. Each gas is one molecule in a box, at the same cutoff. Structures were converged on r²SCAN+rVV10's own forces, to 0.03 eV/Å unless a doubt says otherwise, by our optimiser, in which a learned potential only chooses the next point. Each energy is then a single point with a search for lower electronic states, magnetic ones included. The values in rev-vdW-DF2 and RPBE are such single points on r²SCAN+rVV10's structures, and not those methods' own minima or saddles. RPBE has no dispersion term, so can put a state that dispersion binds, as it does a large adsorbed molecule, far too high.", "search": "Paths were searched with the potential PET-MAD (PET-MAD-S 1.6, learned from r²SCAN without spin), with D3(BJ) added. From 8 choices of reacting atoms it relaxed 220 poses with the bonds half made, tried to climb from 32 of them to saddles, and drove the bonds from 20 other starts, and found 30 paths, repeats included. The choices were of these sorts: with the molecule's Ta brought to an N atom bonded to five Ti, and its Cl to a Ti atom bonded to five N; over one Ti atom; with the molecule's Ta brought to a Ti atom bonded to five N, and its Cl to a Ti atom bonded to five N; with only the ligand brought to a Ti atom bonded to five N. A second learned potential made 157 further searches for saddles and relaxed 200 poses of the adsorbed gas. The path that is given began as the second potential's proposal. 8 of the lowest paths were then tried in DFT. The record gives one that runs downhill from the gas if there is one, and otherwise the lowest, preferring those without side reactions. Each saddle has a negative curvature in DFT, and was followed down on both sides. A lower path, or another reaction altogether, may exist. Any barrier between the gas and the path's start wasn't searched for in DFT.", "zero_point_terms": "They are harmonic, from the vibrations of 12 atoms at and around the reacting bonds, with all the others held. Each is for r²SCAN+rVV10's own states, and needn't suit a method whose value is between others.", "warnings": "The optimiser's points go through the program's interface for dynamics, which can warn of a trajectory's energy whenever the search jumps to an unrelated structure. A real change of electronic state at a given structure shows against its single point, and is then listed as a doubt."}, "known_errors": ["This sort of step missed our check against measurements. Against 10 barriers from the gas to the dissociation of H₂, CH₄ and NH₃ on elemental metals, derived from experiments, r²SCAN+rVV10 was off by 0.34 eV on average (55% of their mean size), and too low in 9. Of 24 differences over 0.3 eV between those cases, r²SCAN+rVV10 had the right sign in 24, and was off by 0.26 eV (35%) on average. Most of the references are for a rigid face, where ours relaxes. That of H₂ on Ru is on the way in from the gas, where ours is a later saddle. No precursor was checked.", "In 97 random steps of this kind, searched with one potential, a second search with twice the tries found a path more than 0.1 eV lower, or one with no barrier, in 16, where barriers averaged 0.9 eV. Three slower ones hadn't ended, and neither search can find a mechanism that wasn't among its routes.", "On our structures, mostly of non-metals, VASP's single points repeated 133 of r²SCAN+rVV10's barriers to 0.008 eV on average (1% of their mean size), and 159 reaction energies to 0.012 eV (1%). A finer k-mesh moved such values by under 0.01 eV on average (under 1%), and by 0.17 eV at most.", "Reactions weren't tested so.", "Energies are electronic ones, extrapolated to no smearing, with no zero-point, thermal or entropy terms and no spin–orbit coupling. They hold for this slab and coverage, and the slab's size wasn't varied for this case."], "reacting_bonds": {"site_and_mechanism": "with only the ligand brought to a Ti atom bonded to five N (as the search began, since a pair that it drew together doesn't meet on the path)", "bonds_to_break": ["Ta105–Cl107"], "pairs_that_the_search_drew_together": ["Cl107–Ti90"]}, "outcome": "One saddle was found on the path.", "values": [{"quantity": "barrier", "definition": "The energy of the saddle less that of the path's start.", "eV": {"r²SCAN+rVV10": 1.04, "rev-vdW-DF2": 1.03, "RPBE": 1.04}, "agreement": "The slab's 2 methods with dispersion span 0.01 eV, or 1% of r²SCAN+rVV10's value.", "zero_point_term_to_add_eV": {"r²SCAN+rVV10": -0.01}}, {"quantity": "saddle's energy from the gas", "definition": "The energy of the saddle less that of the reactants apart. It's negative where the saddle lies below the gas's level.", "eV": {"r²SCAN+rVV10": -3.6, "rev-vdW-DF2": -3.05, "RPBE": -1.11}, "agreement": "The slab's 2 methods with dispersion agree on the sign, and span 0.55 eV, or 15% of r²SCAN+rVV10's value. RPBE, without dispersion, has the same sign as r²SCAN+rVV10.", "zero_point_term_to_add_eV": {"r²SCAN+rVV10": 0.04}}, {"quantity": "reverse barrier", "definition": "The energy of the saddle less that of the path's end.", "eV": {"r²SCAN+rVV10": 1.01, "rev-vdW-DF2": 0.97, "RPBE": 0.87}, "agreement": "The slab's 2 methods with dispersion span 0.04 eV, or 4% of r²SCAN+rVV10's value.", "zero_point_term_to_add_eV": {"r²SCAN+rVV10": 0.0}}, {"quantity": "adsorption energy", "definition": "The energy of the path's start less that of the reactants apart. It's negative where the gas binds, before it reacts. Only places near the reacting sites were searched.", "eV": {"r²SCAN+rVV10": -4.63, "rev-vdW-DF2": -4.09, "RPBE": -2.15}, "agreement": "The slab's 2 methods with dispersion agree on the sign, and span 0.54 eV, or 12% of r²SCAN+rVV10's value. RPBE, without dispersion, has the same sign as r²SCAN+rVV10.", "zero_point_term_to_add_eV": {"r²SCAN+rVV10": 0.05}}, {"quantity": "reaction energy", "definition": "The energy of the path's end less that of the reactants apart. It's negative where the step releases energy. The product is the minimum in which this path ends, and may not be the lowest.", "eV": {"r²SCAN+rVV10": -4.6, "rev-vdW-DF2": -4.02, "RPBE": -1.97}, "agreement": "The slab's 2 methods with dispersion agree on the sign, and span 0.58 eV, or 13% of r²SCAN+rVV10's value. RPBE, without dispersion, has the same sign as r²SCAN+rVV10.", "zero_point_term_to_add_eV": {"r²SCAN+rVV10": 0.04}}], "rate_constants": {"about": "log₁₀ of rates in s⁻¹ over one saddle at one site, by harmonic transition-state theory. Each takes its method's energies, and r²SCAN+rVV10's quantum vibrations of the atoms that the zero-point terms cover, with those under 50 cm⁻¹ raised to that. The spread is that of the methods with dispersion. It isn't the whole error, since tunnelling, other paths, anharmonic motion and the other atoms' entropy are left out. None is given where a barrier is too low for the theory, or from a molecule that the method binds by under 3kT. They haven't been checked against measurements, and aren't rates of growth or etching.", "tables": [{"of": "From the path's start over the saddle. The molecule can desorb instead, so this doesn't rank gases by how readily they react.", "rates": [{"celsius": 100, "log10_per_second": {"r²SCAN+rVV10": -1.2, "rev-vdW-DF2": -1.2, "RPBE": -1.3}, "spread_in_decades": 0.0}, {"celsius": 200, "log10_per_second": {"r²SCAN+rVV10": 1.7, "rev-vdW-DF2": 1.8, "RPBE": 1.7}, "spread_in_decades": 0.1}, {"celsius": 300, "log10_per_second": {"r²SCAN+rVV10": 3.7, "rev-vdW-DF2": 3.7, "RPBE": 3.6}, "spread_in_decades": 0.0}, {"celsius": 400, "log10_per_second": {"r²SCAN+rVV10": 5.0, "rev-vdW-DF2": 5.0, "RPBE": 5.0}, "spread_in_decades": 0.0}]}, {"of": "Backwards from the path's end over the saddle.", "rates": [{"celsius": 100, "log10_per_second": {"r²SCAN+rVV10": -1.2, "rev-vdW-DF2": -0.7, "RPBE": 0.7}, "spread_in_decades": 0.5}, {"celsius": 200, "log10_per_second": {"r²SCAN+rVV10": 1.7, "rev-vdW-DF2": 2.1, "RPBE": 3.2}, "spread_in_decades": 0.4}, {"celsius": 300, "log10_per_second": {"r²SCAN+rVV10": 3.5, "rev-vdW-DF2": 3.9, "RPBE": 4.8}, "spread_in_decades": 0.4}, {"celsius": 400, "log10_per_second": {"r²SCAN+rVV10": 4.8, "rev-vdW-DF2": 5.1, "RPBE": 5.9}, "spread_in_decades": 0.3}]}]}, "notes": ["A separate search over sites and conformers found no product of this equation alone that lies more than 0.05 eV below this path's."], "states": {"about": "All of these are r²SCAN+rVV10's, unless a key names another method. An atom's number is its place in the cell, and a bonded neighbour is any atom within about 1.3 times the sum of the covalent radii, which at a saddle can be a mere contact. Energies count from the surface before the step, with any arriving gas far away. An imaginary wavenumber is from DFT's curvature along a direction that the optimiser's model gave, so its size is a lower limit. Atoms' moments are Hirshfeld's. Where a molecule has no bound empty level, its LUMO is a state of its box. A d band's centre is taken from 10 eV below the Fermi level to 5 eV above. The dipole is the whole cell's, and is positive where its positive end is on top.", "in_order": [{"state": "the surface before the step", "is": "a minimum", "bonded_neighbours_Å": {"Ti90": "N77 2.00, N99 2.12, N100 2.12, N98 2.12, N103 2.12"}, "bader_charges_e": {"Ti90": 1.84}, "work_function_eV": 2.79, "d_band_centres_from_the_fermi_level_eV": {"Ti90": 0.6}, "dipole_e_Å": -0.14}, {"state": "the arriving gas", "is": "a molecule of TaCl₅", "lengths_Å": {"Ta105–Cl107": 2.27}, "bonded_neighbours_Å": {"Ta105": "Cl106 2.27, Cl108 2.27, Cl107 2.27, Cl110 2.32, Cl109 2.32", "Cl107": "Ta105 2.27"}, "bader_charges_e": {"Ta105": 2.56, "Cl107": -0.5}, "homo_lumo_gap_eV": {"r²SCAN+rVV10": 3.79}}, {"state": "the path's start", "is": "a minimum", "energy_eV": -4.63, "lengths_Å": {"Ta105–Cl107": 2.43, "Cl107–Ti90": 4.06}, "bonded_neighbours_Å": {"Ti90": "N98 2.10, N77 2.13, N103 2.14, N99 2.14, N100 2.17, Cl110 2.46", "Ta105": "N100 2.13, Cl108 2.38, Cl106 2.43, Cl110 2.43, Cl109 2.43, Cl107 2.43", "Cl107": "Ta105 2.43, Ti87 2.46"}, "bader_charges_e": {"Ti90": 1.85, "Ta105": 2.22, "Cl107": -0.65, "sum over the atoms from the gas": -1.0}, "work_function_eV": 4.76, "dipole_e_Å": -1.43, "other_bonds_since_the_reactants": "Ti87–Cl107, Ti88–Cl109, Ti90–Cl110, Ti91–Cl106 and N100–Ta105 formed"}, {"state": "the saddle", "is": "a saddle", "energy_eV": -3.6, "lengths_Å": {"Ta105–Cl107": 3.34, "Cl107–Ti90": 4.13}, "imaginary_wavenumber_per_cm": 67, "bonded_neighbours_Å": {"Ti90": "N99 2.09, N98 2.11, N77 2.13, N103 2.14, N100 2.16, Cl110 2.46", "Ta105": "N100 2.14, Cl108 2.33, Cl110 2.41, Cl106 2.43, Cl109 2.45", "Cl107": "Ti86 2.57, Ti87 2.68"}, "bader_charges_e": {"Ti90": 1.85, "Ta105": 1.94, "Cl107": -0.69, "sum over the atoms from the gas": -1.28}, "moments_muB": {"cell": 0.36, "Ti90": 0.0, "Ta105": 0.29, "Cl107": 0.01}, "work_function_eV": 4.67, "dipole_e_Å": -1.37, "other_bonds_since_the_reactants": "Ti86–Cl107, Ti87–Cl107, Ti88–Cl109, Ti90–Cl110, Ti91–Cl106 and N100–Ta105 formed"}, {"state": "the path's end", "is": "a minimum", "energy_eV": -4.6, "lengths_Å": {"Ta105–Cl107": 5.13, "Cl107–Ti90": 5.09}, "bonded_neighbours_Å": {"Ti90": "N98 2.07, N77 2.12, N103 2.13, N99 2.14, N100 2.19, Cl110 2.53", "Ta105": "N100 1.98, Cl108 2.38, Cl106 2.41, Cl110 2.41, Cl109 2.41", "Cl107": "Ti86 2.34"}, "bader_charges_e": {"Ti90": 1.83, "Ta105": 1.99, "Cl107": -0.68, "sum over the atoms from the gas": -1.3}, "work_function_eV": 4.2, "dipole_e_Å": -1.07, "other_bonds_since_the_reactants": "Ti86–Cl107, Ti87–Cl108, Ti88–Cl109, Ti90–Cl110, Ti91–Cl106 and N100–Ta105 formed"}]}, "structures": {"about": "Positions in Å of the reacting groups and the atoms that hold them, with the vacuum along +z. The slab is periodic in its plane, so two bonded atoms may be printed a cell apart. The minima and saddles are r²SCAN+rVV10's.", "the path's start": "N77 5.80 3.32 10.27; Ti86 1.65 2.47 12.23; Ti87 3.26 4.96 12.40; Ti88 4.96 7.51 12.40; Ti90 5.81 3.26 12.40; Ti91 7.51 5.81 12.40; N98 6.22 1.21 12.32; N99 3.71 2.87 12.33; N100 5.39 5.39 12.52; N103 7.90 3.71 12.33; Ta105 5.39 5.39 14.65; Cl106 7.76 5.86 14.84; Cl107 3.01 4.91 14.84; Cl108 5.39 5.38 17.03; Cl109 4.91 7.76 14.84; Cl110 5.86 3.01 14.84", "the saddle": "N77 5.80 3.32 10.26; Ti86 1.66 2.49 12.36; Ti87 3.25 4.90 12.48; Ti88 4.94 7.49 12.39; Ti90 5.80 3.26 12.39; Ti91 7.51 5.81 12.37; N98 6.23 1.20 12.32; N99 3.76 2.85 12.24; N100 5.39 5.38 12.47; N103 7.89 3.71 12.33; Ta105 5.19 5.26 14.60; Cl106 7.54 5.83 14.85; Cl107 2.32 3.55 14.60; Cl108 4.31 5.16 16.75; Cl109 4.80 7.67 14.83; Cl110 5.83 2.95 14.84", "the path's end": "N77 5.79 3.32 10.27; Ti86 1.64 2.44 12.47; Ti87 3.23 4.95 12.39; Ti88 4.96 7.54 12.38; Ti90 5.82 3.24 12.38; Ti91 7.54 5.81 12.38; N98 6.22 1.21 12.34; N99 3.71 2.88 12.33; N100 5.39 5.39 12.44; N103 7.90 3.71 12.34; Ta105 5.41 5.43 14.42; Cl106 7.73 5.86 14.91; Cl107 1.45 2.18 14.78; Cl108 3.10 5.06 14.91; Cl109 4.99 7.76 14.90; Cl110 5.83 3.11 14.91"}, "run_times": ["search for the step's paths with the learned potential PET-MAD and D3(BJ) (110 atoms): 2,716 s on 16 vCPUs (AMD EPYC).", "first guesses at the step's saddles with the learned potential PET-MAD and D3(BJ) (110 atoms): 340 s on 16 vCPUs (AMD EPYC).", "searches for saddles and their ends with a learned potential, and not DFT, 3 runs (110 atoms): 37 to 166 s each on one shared H100.", "turning groups about their bonds, with no energies: 3 s on 4 vCPUs (AMD EPYC).", "relaxations with a learned potential, and not DFT, 2 runs (110 atoms): 35 to 46 s each on one shared H100.", "checks of the proposed structures with the learned potential PET-MAD and D3(BJ), 2 runs (110 atoms): 13 to 139 s each on 8 vCPUs (AMD EPYC, Intel Xeon).", "r²SCAN+rVV10 relaxation in our DFT code, with the learned potential PET-MAD choosing the steps, 5 runs (104 to 110 atoms): 171 to 287 s each on 16 vCPUs (AMD EPYC, Intel Xeon).", "r²SCAN+rVV10 single point in our DFT code, with a search for lower electronic states, 8 runs (104 to 110 atoms): 767 to 2,830 s each on 16 vCPUs (AMD EPYC, Intel Xeon).", "r²SCAN+rVV10 relaxation of a molecule in our DFT code, with the learned potential PET-MAD choosing the steps (6 atoms): 18 s on 8 vCPUs (AMD EPYC).", "r²SCAN+rVV10 single point of a molecule in our DFT code, with a search for lower electronic states (6 atoms): 31 s on 8 vCPUs (AMD EPYC).", "r²SCAN+rVV10 search for saddles and their ends in our DFT code, with the learned potential PET-MAD choosing the steps (110 atoms): 4,247 s on 16 vCPUs (AMD EPYC).", "search for the lowest product with the learned potential PET-MAD and D3(BJ) (110 atoms): 255 s on 16 vCPUs (Intel Xeon).", "rev-vdW-DF2 single point of a molecule in our DFT code, with a search for lower electronic states (6 atoms): 35 s on 8 vCPUs (AMD EPYC 9755).", "RPBE single point of a molecule in our DFT code, with a search for lower electronic states (6 atoms): 20 s on 8 vCPUs (AMD EPYC 9755).", "rev-vdW-DF2 single point in our DFT code, with a search for lower electronic states (104 atoms): 604 s on 16 vCPUs (AMD EPYC).", "RPBE single point in our DFT code, with a search for lower electronic states (104 atoms): 472 s on 16 vCPUs (AMD EPYC).", "rev-vdW-DF2 single points on 3 structures in our DFT code, with a search for lower electronic states (110 atoms): 828 s on 32 vCPUs (Intel Xeon).", "RPBE single points on 3 structures in our DFT code, with a search for lower electronic states (110 atoms): 1,187 s on 32 vCPUs (Intel Xeon).", "r²SCAN+rVV10 force constants by finite differences in our DFT code, 4 runs (104 to 110 atoms): 1,128 to 14,244 s each on 16 vCPUs (AMD EPYC, Intel Xeon).", "r²SCAN+rVV10 force constants by finite differences in our DFT code (6 atoms): 255 s on 8 vCPUs (AMD EPYC 9755)."]}